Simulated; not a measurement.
{"formula": "BaBi2Ga2O7", "space_group": "C2", "property": "orbital make-up of the electronic states", "method": {"name": "r²SCAN, with Löwdin's projections of the states", "program": "our DFT code", "known_error": "In our tests on 61 crystals, our DFT code and VASP agreed within 0.05 eV on a centre and 1 point on a share nine times in ten, but another choice of orbitals often changes a share by 10 to 60% of itself, and typically moves a centre by 0.1 eV, or by 0.3 for an early metal's d and 0.7 for a metal's p."}, "notes": ["Our DFT code projects the states on free atoms' orbitals, made orthogonal by Löwdin's method, and our own script averages over energy, so counts and shares are approximate.", "A shell's centre is the mean energy of the middle 80% of its filled states, over all its element's atoms, and its marks are the means around their 10% and 90% points. Its count includes its share of the bonds, so a formally empty shell has one too.", "What a shell has below the lowest energy that is counted, as in the 2s bands of N, O and F, is left out, so its count can be short.", "Energies are from the valence-band top, and states are counted down to −12 eV, or −17 for Ba 5p, Bi 6s and Ga 4s. A shell may have gaps between its marks, so its centre is a mean and needn't be a level. Weight in a distant band can pull a mark far out, and the centre too.", "The shares of the highest filled and the lowest empty state are means over any states that are degenerate with them. Those within 0.3 eV can differ, since a flatter band nearby can outweigh that state.", "The rest of the states lies in shells that aren't named, such as most elements' outer s, or in no orbital, as between the atoms. Most metals' empty p shells aren't projected on, so their neighbours' counts and shares take in part of that weight.", "The empty d shell of Ba is projected on for the shares, and not for the counts.", "The d shell of Ba is wide enough to take in part of the neighbours' states, so its weight in the filled states can be too high.", "These states are calculated without spin–orbit coupling, which would split Ba 5p and Bi 6p.", "The remaining notes are on the crystal's structure and ground state.", "With spin–orbit coupling a gap in r²SCAN is usually too narrow, so it needn't be nearer the real one than the gap without."], "structure": {"cell": {"a": 9.858, "b": 5.453, "c": 8.574, "beta": 111.51}, "sites": [["Ba", "2a", 0, 0, 0], ["Bi", "4c", 0.2115, 0.9691, 0.6447], ["Ga", "4c", 0.0586, 0.5046, 0.719], ["O", "2b", 0, 0.6159, 0.5], ["O", "4c", 0.0827, 0.1714, 0.7436], ["O", "4c", 0.0816, 0.5966, 0.198], ["O", "4c", 0.2275, 0.6848, 0.8127]], "relaxed_in": "r²SCAN", "starting_structure": "a calculated one from the Alexandria database"}, "values": {"filled_shells": {"Ba 5p": {"electrons_per_atom": 5.9, "centre_eV": -10.25, "lower_mark_eV": -10.3, "upper_mark_eV": -9.5}, "Bi 6s": {"electrons_per_atom": 1.6, "centre_eV": -7.85, "lower_mark_eV": -9.3, "upper_mark_eV": -1.0}, "Bi 6p": {"electrons_per_atom": 1.5, "centre_eV": -2.8, "lower_mark_eV": -4.4, "upper_mark_eV": -0.7}, "Ga 4s": {"electrons_per_atom": 0.5, "centre_eV": -5.14, "lower_mark_eV": -6.4, "upper_mark_eV": -3.8}, "Ga 4p": {"electrons_per_atom": 0.8, "centre_eV": -3.01, "lower_mark_eV": -5.5, "upper_mark_eV": -1.5}, "O 2p": {"electrons_per_atom": 5.0, "centre_eV": -1.87, "lower_mark_eV": -4.6, "upper_mark_eV": -0.5}}, "shares_within_0.3_eV_of_the_valence_band_top_percent": {"O 2p": 80, "Bi 6s": 9, "Bi 6p": 7, "Ba 5d": 1, "Ga 4p": 1, "the rest": 3}, "shares_within_0.3_eV_of_the_conduction_band_bottom_percent": {"Bi 6p": 54, "O 2p": 22, "Ba 5d": 4, "Ga 4p": 4, "Ga 4s": 2, "Bi 6s": 1, "the rest": 13}, "shares_of_the_highest_filled_state_percent": {"O 2p": 77, "Bi 6s": 12, "Bi 6p": 6, "Ba 5d": 1, "the rest": 3}, "shares_of_the_lowest_empty_state_percent": {"Bi 6p": 54, "O 2p": 20, "Ba 5d": 6, "Ga 4p": 4, "Ga 4s": 2, "Bi 6s": 1, "the rest": 13}}, "ground_state": {"method": "r²SCAN", "program": "our DFT code", "energy_above_hull_meV_per_atom": 41, "magnetic_order": "none"}, "notes_on_the_results": {"notes": ["The highest energy at which Ba 5p holds most of the states is −10.15 eV, and the next band begins 0.95 eV above that.", "The remaining notes are on the crystal's structure and ground state.", "Without spin–orbit coupling, a wide gap in r²SCAN of an oxide of Bi is typically within about 10% of the measured edge of absorption."]}, "run_times": {"this_property": ["Our DFT code, r²SCAN single point with density of states, 2 runs (12 atoms, 144 k-points, 1,008-point k-mesh for the density of states): 42 to 62 s each on 16 vCPUs (AMD EPYC).", "Of these, the runs added for the analysis of the shells (methods run: r²SCAN) used 17 vCPU-minutes.", "Of these, the runs added for the analysis of the band edges (methods run: r²SCAN) used 11 vCPU-minutes.", "A calculation may also rest on runs that weren't added for it."]}}